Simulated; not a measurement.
{"material": "ZrO2 with Sc on 6.25% of the cation sites and compensating vacancies on 1.56% of the O sites, as a (001) film at +3% biaxial strain", "series": ["Fluorite oxides with 2 Sc on cation sites and 1 anion vacancy, in a cell of 32 formula units, as a (001) film at +3% strain: the host changes", "ZrO2 with 2 X on cation sites and 1 anion vacancy, in a cell of 32 formula units, as a (001) film at +3% strain: the element X changes", "ZrO2 with 2 Sc on cation sites and 1 anion vacancy, in a cell of 32 formula units, as a (001) film: the strain changes"], "method": "Plane-wave PAW DFT in our DFT code, with static nuclei, in a neutral periodic cell of 32 formula units, Zr30Sc2O63. Structures were searched with the learned potential PET-MAD, which also proposed the steps, and relaxed on r²SCAN+rVV10's forces at the k-point (¼, ¼, ¼). Values in r²SCAN, PBEsol and LDA are each relaxed again in that functional, on its own lattice, and HSE06's are single points on the r²SCAN+rVV10 structures. Energies, gaps and charges are taken on four k-points that include Γ, after a search for lower electronic states, which also tries spin in the main method, and in the others if the gap is narrow. A gap is between the last filled and the first empty level there, a defect's included. The smooth cutoff is centred at 570 eV, or 510 eV in HSE06. The film is a bulk cell with no surfaces, whose plane is held at this strain from the same composition's stress-free polar phase (positive is tensile). It can stretch and shear out of that plane. The polar phase's long axis is a, its polar and spacer layers alternate along b, and its polar axis is c. Space groups are those of the pure oxides. The starting state was tested for a plateau by relaxing its atoms further, towards 0.001 eV/Å, and then its cell if they moved, and any fall of over 0.5 meV per formula unit was kept. The reversed states and any minimum on a route weren't tested so. The cations are in one fixed quasi-random arrangement. Coordinations are Hoppe's effective ones, with their weighted bond lengths. The dopants' and vacancies' sites aren't searched again in the reversed state, so it can differ in energy. Uniform reversal is a climbing elastic band on which the rows of anions along c are held in step, as is the ions' net shift along a and b. The atoms are otherwise free. A barrier is its top over the starting state. That top wasn't tested for a second unstable direction, so a lower way may lie beside it. The polarisation is half the charge that a reversal moves along c, by Berry phases. Those phases, and the images' and the reversed state's energies, are at (¼, ¼, ¼). The steepest slope is the field along c at which the band's own path would run downhill throughout. Nothing is relaxed in a field, so it only estimates the intrinsic coercive field. Real films switch by nuclei and moving walls, at lower fields. The free path holds no atoms, and its barrier depends on the cell's size. It was searched with PET-MAD, on which its way between the saddles rests. The other methods have only the saddle that is highest in the main one.", "known_errors": ["The checks against measurements give mean differences, for r²SCAN+rVV10 unless another method is named. Our marks were set beforehand. A value's is in brackets, and changes between compositions or stresses have to be within 50% of their size, with 80% going the right way.", "The polarisation by the tetragonal route, against spontaneous ones inferred from Y-doped HfO2 films: 12% off on 3 values (mark 20%). This met our marks.", "That polarisation, against √3 times the remanent one of (111) HfO2 films with Ce, Y or Zr: 2.1 times as large on 5 values (mark 20%); the changes are 46% off; 2 of 2 go the right way. This missed our marks. A remanent value counts only the part of a film that is polar and switches.", "The steepest slope of a uniform reversal's energy against its polarisation, on the route where it's least, against the coercive fields along c of (111) HfO2 films with Ce, Y or Zr: 7.7 times as large on 5 values (mark 50%). This missed our marks. Films switch by nuclei and moving walls.", "Barriers have no measured values. Other dopants weren't checked, nor the effects of vacancies or strain.", "VASP's r²SCAN+rVV10 differs by 4% on 22 barriers (of 74 meV per formula unit on average).", "In undoped crystals, on 24 barriers (of 106 meV per formula unit on average), the differences from the RPA are 5% for r²SCAN+rVV10, 7% for r²SCAN, 5% for PBEsol, 9% for LDA and 12% for HSE06.", "The free path is searched twice, the second time harder, and the lower sound one is kept. ", "Our DFT code warns that the Berry phases' mesh is coarse, but 2×2×4 k-points changed 15 polarisations by 0.3% at most.", "Another quasi-random arrangement of the dopants changed 48 uniform barriers by 11% on average, and 37 meV per formula unit at most."], "doubts": ["Some of these results are doubtful; see the notes after them."], "starting_state": {"r²SCAN+rVV10": {"a_b_c_A": [5.418, 5.212, 5.011], "angles_deg": [89.9, 89.8, 90.0], "volume_per_cation_site_A3": 35.38, "by_element": {"Sc": {"coordination": 5.7, "bond_A": 2.142, "bader_charge_e": 2.12}, "Zr": {"coordination": 6.4, "bond_A": 2.154, "bader_charge_e": 2.69}, "O": {"coordination": 3.2, "bond_A": 2.154, "bader_charge_e": -1.35}}, "mean_anion_shifts_from_fluorite_A": {"tetragonal_along_a": 0.389, "polar_along_c": 0.23, "antipolar_along_c": 0.245}, "mean_stress_in_the_plane_GPa": 10.7}, "gap_eV": {"r²SCAN+rVV10": 3.81, "HSE06": 4.94}}, "uniform_reversal": {"by the tetragonal structure": {"motion": "The threefold oxygens go back through their fluorite sites, and the same layers end polar.", "barrier_meV_per_formula_unit": null, "polarisation_uC_per_cm2": {"r²SCAN+rVV10": 37.5, "r²SCAN": 34.1, "PBEsol": 38.6, "LDA": 43.0}, "reversed_state's_energy_meV_per_formula_unit": {"r²SCAN+rVV10": 5.2, "r²SCAN": 5.9, "PBEsol": 5.2, "LDA": 4.7}, "no_field": "The r²SCAN+rVV10 band left this route.", "r²SCAN+rVV10": {"tetragonal_minimum": "none, so the band may pass by other structures", "note": "A structure on the way lies below both polar states, so they're only metastable against it.", "anions'_mean_travel_against_the_cations_A": 0.46, "effective_charge_of_an_anion_over_that_travel_e": -1.83, "images": {"charge_switched_uC_per_cm2": [0.0, 4.9, 10.0, 14.5, 20.5, 30.7, 36.9, 41.0, 40.5, 41.0, 41.2, 40.7, 40.8, 37.4, 34.7, 48.8, 65.1, 71.5, 74.9], "energy_meV_per_formula_unit": [0.0, 3.2, 8.0, 8.1, 1.0, -34.0, -68.1, -81.4, -56.5, -22.4, 9.1, 23.1, 24.6, 22.1, 2.1, -17.2, 13.9, 8.6, 5.2], "largest_force_left_eV_per_A": 0.07}}, "top": {"r²SCAN+rVV10": {"a_b_c_A": [5.418, 5.212, 5.028], "angles_deg": [90.3, 91.1, 90.0], "volume_per_cation_site_A3": 35.49, "by_element": {"Sc": {"coordination": 5.2, "bond_A": 2.096, "bader_charge_e": 2.12}, "Zr": {"coordination": 5.7, "bond_A": 2.124, "bader_charge_e": 2.69}, "O": {"coordination": 2.9, "bond_A": 2.124, "bader_charge_e": -1.35}}, "mean_anion_shifts_from_fluorite_A": {"tetragonal_along_a": 0.369, "polar_along_c": -0.023, "antipolar_along_c": 0.031}, "mean_stress_in_the_plane_GPa": 7.8}, "gap_eV": {"r²SCAN+rVV10": 4.31, "HSE06": 5.46}}}, "with the layers changing roles": {"motion": "The spacer layers turn polar as the polar ones turn into spacers. Halfway is the Pbcn structure, or the tetragonal one where the antipolar shift vanishes.", "barrier_meV_per_formula_unit": {"r²SCAN+rVV10": 8.7}, "HSE06_along_the_band": {"about": "The r²SCAN+rVV10 top is image 1, where the start is 0. HSE06 was run on each inner image whose r²SCAN+rVV10 energy over the start is positive and exceeds 80% of HSE06's at that top, and its highest counts as its top. Its own path wasn't relaxed.", "energy_by_image_meV_per_formula_unit": {"1": -2.2, "2": -17.1, "11": -9.8}}, "polarisation_uC_per_cm2": {"r²SCAN+rVV10": 36.2, "LDA": 42.5}, "reversed_state's_energy_meV_per_formula_unit": {"r²SCAN+rVV10": 3.4, "LDA": 6.1}, "no_field": "In r²SCAN+rVV10 and LDA the band takes another way, or is too irregular for one.", "antipolar_shift_near_halfway_A": {"r²SCAN+rVV10": 0.26, "LDA": 0.28}, "r²SCAN+rVV10": {"note": "A structure on the way lies below both polar states, so they're only metastable against it.", "anions'_mean_travel_against_the_cations_A": 0.444, "effective_charge_of_an_anion_over_that_travel_e": -1.83, "images": {"charge_switched_uC_per_cm2": [0.0, 11.4, 20.2, 27.9, 33.7, 37.4, 38.5, 42.0, 45.1, 50.0, 56.7, 64.9, 72.3], "energy_meV_per_formula_unit": [0.0, 8.7, 0.2, -22.0, -48.9, -71.5, -85.3, -78.2, -58.7, -32.5, -9.4, 1.6, 3.4], "largest_force_left_eV_per_A": 0.05}}, "top": {"r²SCAN+rVV10": {"a_b_c_A": [5.418, 5.212, 5.042], "angles_deg": [90.1, 92.5, 90.0], "volume_per_cation_site_A3": 35.56, "by_element": {"Sc": {"coordination": 5.6, "bond_A": 2.129, "bader_charge_e": 2.12}, "Zr": {"coordination": 6.1, "bond_A": 2.135, "bader_charge_e": 2.69}, "O": {"coordination": 3.1, "bond_A": 2.137, "bader_charge_e": -1.35}}, "mean_anion_shifts_from_fluorite_A": {"tetragonal_along_a": 0.397, "polar_along_c": 0.163, "antipolar_along_c": 0.226}, "mean_stress_in_the_plane_GPa": 8.2}, "gap_eV": {"r²SCAN+rVV10": 3.91, "HSE06": 5.04}}}, "across the cation planes": {"motion": "The threefold oxygens go on through a plane of cations, by the Pbcm structure. That moves charge the opposite way to the other two routes.", "barrier_meV_per_formula_unit": {"r²SCAN+rVV10": 145.0, "r²SCAN": 165.8, "PBEsol": 144.5, "LDA": 127.8, "HSE06": 188.5}, "polarisation_uC_per_cm2": {"r²SCAN+rVV10": 72.0, "r²SCAN": 74.8, "PBEsol": 71.5, "LDA": 68.6}, "steepest_slope_as_a_field_there_and_back_MV_per_cm": {"r²SCAN+rVV10": [14.2, 13.9], "r²SCAN": [15.6, 15.3], "PBEsol": [14.5, 14.3], "LDA": [13.7, 13.5]}, "reversed_state's_energy_meV_per_formula_unit": {"r²SCAN+rVV10": 2.1, "r²SCAN": 2.2, "PBEsol": 2.1, "LDA": 1.9}, "r²SCAN+rVV10": {"anions'_mean_travel_against_the_cations_A": 0.774, "effective_charge_of_an_anion_over_that_travel_e": -2.09, "images": {"charge_switched_uC_per_cm2": [0.0, 8.6, 19.9, 34.7, 52.5, 72.3, 91.7, 109.4, 124.2, 135.4, 144.0], "energy_meV_per_formula_unit": [0.0, 8.1, 36.1, 82.2, 126.2, 145.1, 126.4, 82.3, 37.0, 10.0, 2.1], "largest_force_left_eV_per_A": 0.04}}, "top": {"r²SCAN+rVV10": {"a_b_c_A": [5.418, 5.212, 4.837], "volume_per_cation_site_A3": 34.15, "by_element": {"Sc": {"coordination": 5.5, "bond_A": 2.126, "bader_charge_e": 2.11}, "Zr": {"coordination": 6.4, "bond_A": 2.17, "bader_charge_e": 2.68}, "O": {"coordination": 3.2, "bond_A": 2.158, "bader_charge_e": -1.34}}, "mean_anion_shifts_from_fluorite_A": {"tetragonal_along_a": 0.357, "polar_along_c": 0.597, "antipolar_along_c": 0.597}, "mean_stress_in_the_plane_GPa": 13.1}, "gap_eV": {"r²SCAN+rVV10": 3.26, "HSE06": 4.41}}}}, "easiest_uniform_route": {"r²SCAN+rVV10": "with the layers changing roles"}, "lowest_free_path_found": {"search": "PET-MAD relaxed 14 paths, towards 3 reversed states. The one that was kept, by its r²SCAN+rVV10 top, began as the route with the layers changing roles, taken as a moving front. It has 2 high summits in PET-MAD, of which r²SCAN+rVV10 refined 1.", "barrier_meV_per_formula_unit": {"r²SCAN+rVV10": 6.2, "PBEsol": 5.2, "LDA": 11.2}, "note": "Its rows of oxygen are in step at its top, as at a saddle of uniform reversal, though a single atom can lead the motion there. That top is lower than the bands above found.", "PET-MAD": {"deepest_well_on_the_way_under_both_polar_states_meV_per_formula_unit": 93}, "r²SCAN+rVV10": {"barrier_eV_per_cell": 0.2, "rows_of_oxygen_at_the_top": {"under a fifth of the way": 14, "on their way": 2, "over four fifths of the way": 0}}, "top": {"r²SCAN+rVV10": {"a_b_c_A": [5.418, 5.212, 5.033], "angles_deg": [90.0, 91.9, 90.0], "volume_per_cation_site_A3": 35.51, "by_element": {"Sc": {"coordination": 5.6, "bond_A": 2.13, "bader_charge_e": 2.12}, "Zr": {"coordination": 6.2, "bond_A": 2.141, "bader_charge_e": 2.69}, "O": {"coordination": 3.2, "bond_A": 2.142, "bader_charge_e": -1.35}}, "mean_anion_shifts_from_fluorite_A": {"tetragonal_along_a": 0.398, "polar_along_c": 0.185, "antipolar_along_c": 0.241}, "mean_stress_in_the_plane_GPa": 8.7}, "gap_eV": {"r²SCAN+rVV10": 3.95, "HSE06": 5.08}}}, "changes": {"from": "ZrO2 with Sc on 6.25% of the cation sites and compensating vacancies on 1.56% of the O sites, as a (001) film at 0% biaxial strain", "the barrier to uniform reversal with the layers changing roles, in meV per formula unit": "Not compared, as the two cases' bands pass by different structures halfway.", "the barrier to uniform reversal across the cation planes, in meV per formula unit": {"r²SCAN+rVV10": 10.1, "r²SCAN": 20.0, "PBEsol": 7.0, "LDA": -8.0, "HSE06": 23.3, "methods_agree_on_the_sign": "no"}, "the barrier on the lowest free path found, in meV per formula unit": {"r²SCAN+rVV10": -23.9, "PBEsol": -22.4, "methods_agree_on_the_sign": "yes among these, but there is no value in r²SCAN", "note": "The other case's record lists a doubt on this. The two paths lead to different reversed states, by different routes, which the methods can rank differently. The two paths differ in kind, as only one has its rows in step at its top."}, "the polarisation that reverses by the tetragonal structure, in μC/cm²": {"r²SCAN+rVV10": -12.1, "r²SCAN": -13.7, "PBEsol": -11.7, "LDA": -9.0, "methods_agree_on_the_sign": "yes"}, "the polarisation that reverses across the cation planes, in μC/cm²": {"r²SCAN+rVV10": 5.6, "r²SCAN": 7.2, "PBEsol": 5.3, "LDA": 2.2, "methods_agree_on_the_sign": "yes"}}, "r²SCAN+rVV10_structure_at_the_top_with_the_layers_changing_roles": {"cell_A": [[10.836, 0.0, 0.0], [0.0, 10.424, 0.0], [-0.434, -0.018, 10.075]], "fractional_positions": {"Sc": "0.0125 0.0084 0.0048; 0.2173 0.5205 0.2726", "Zr": "0.0188 0.0103 0.4992; 0.9892 0.2491 0.2510; 0.9843 0.2533 0.7625; 0.0149 0.5109 0.0041; 0.0153 0.5068 0.5034; 0.9858 0.7507 0.2507; 0.9834 0.7533 0.7626; 0.2317 0.0015 0.2580; 0.2293 0.9900 0.7586; 0.2547 0.2287 0.9841; 0.2692 0.2394 0.4987; 0.2354 0.4988 0.7562; 0.2607 0.7391 0.0032; 0.2674 0.7397 0.5020; 0.5109 0.0130 0.0032; 0.5206 0.0075 0.5043; 0.5060 0.2441 0.2643; 0.4870 0.2569 0.7605; 0.5115 0.5137 0.9994; 0.5135 0.5113 0.4957; 0.4842 0.7505 0.2557; 0.4835 0.7522 0.7584; 0.7398 0.9989 0.2558; 0.7370 0.9954 0.7637; 0.7635 0.2398 0.0013; 0.7727 0.2369 0.5018; 0.7341 0.5018 0.2544; 0.7344 0.4998 0.7551; 0.7627 0.7391 0.9994; 0.7696 0.7390 0.5003", "O": "0.1536 0.1395 0.1265; 0.1110 0.1405 0.3749; 0.1662 0.1210 0.6196; 0.1084 0.1361 0.8727; 0.0820 0.3995 0.1665; 0.1719 0.3993 0.4241; 0.0683 0.4008 0.6716; 0.1684 0.3945 0.9188; 0.1395 0.6451 0.1273; 0.1056 0.6396 0.3776; 0.1586 0.6268 0.6227; 0.1055 0.6327 0.8746; 0.0653 0.9079 0.1752; 0.1764 0.9000 0.4207; 0.0672 0.8988 0.6674; 0.1626 0.8900 0.9171; 0.4009 0.1526 0.1179; 0.3647 0.1103 0.3712; 0.4191 0.1334 0.6175; 0.3550 0.1078 0.8699; 0.4160 0.3561 0.3994; 0.3195 0.3495 0.6686; 0.4111 0.3555 0.9236; 0.3970 0.6211 0.1223; 0.3576 0.6169 0.3745; 0.4072 0.6212 0.6229; 0.3554 0.6149 0.8739; 0.3186 0.8561 0.1665; 0.4266 0.8507 0.4211; 0.3207 0.8494 0.6681; 0.4167 0.8555 0.9194; 0.6502 0.1347 0.1292; 0.6183 0.1337 0.3803; 0.6669 0.1227 0.6248; 0.6036 0.1384 0.8780; 0.5584 0.4038 0.1675; 0.6682 0.3904 0.4126; 0.5672 0.4016 0.6652; 0.6642 0.3967 0.9163; 0.6467 0.6321 0.1225; 0.6066 0.6359 0.3720; 0.6568 0.6258 0.6185; 0.6066 0.6395 0.8727; 0.5638 0.9088 0.1726; 0.6764 0.8960 0.4178; 0.5692 0.9001 0.6716; 0.6643 0.8998 0.9251; 0.8987 0.1217 0.1226; 0.8634 0.1083 0.3749; 0.9158 0.1277 0.6210; 0.8531 0.1196 0.8707; 0.8191 0.3519 0.1680; 0.9240 0.3502 0.4160; 0.8198 0.3524 0.6669; 0.9170 0.3561 0.9215; 0.8958 0.6162 0.1227; 0.8566 0.6087 0.3741; 0.9079 0.6239 0.6234; 0.8548 0.6135 0.8729; 0.8158 0.8442 0.1715; 0.9265 0.8493 0.4198; 0.8184 0.8487 0.6701; 0.9118 0.8547 0.9197"}}, "notes_on_the_results": {"doubts": ["In r²SCAN+rVV10 the band by the tetragonal structure falls into another phase, and has its top between two forms of that, so its top (24.7 meV per formula unit) isn't counted as this route's barrier, and nor are the other methods'.", "In r²SCAN, the reversed state of the route with the layers changing roles relaxed to a structure nearer to the monoclinic phase. It ended 0.09 Å rms from the pure monoclinic phase, with 0 atoms over 0.7 Å from its sites, and 12% of the way to the tetragonal phase.", "In PBEsol, the reversed state of the route with the layers changing roles relaxed to a structure nearer to the monoclinic phase. It ended 0.09 Å rms from the pure monoclinic phase, with 0 atoms over 0.7 Å from its sites, and 10% of the way to the tetragonal phase.", "In r²SCAN+rVV10 the band with the layers changing roles passes through a structure 85 meV per formula unit below both polar states. The barrier that is given counts from the start, and the climb out of that structure is larger.", "On the route with the layers changing roles none of HSE06's inner points lies above the start, so it's given no barrier.", "The free path reaches the same state as the route with the layers changing roles over a lower top whose rows are also in step, so that band's barrier may be only an upper bound. The rest of the free path needn't be uniform, though.", "In LDA the band with the layers changing roles settled on another way than in r²SCAN+rVV10, so its top (13.4 meV per formula unit) isn't counted as this route's barrier.", "In r²SCAN no saddle was found near the free path's top, so it has no value there.", "In PET-MAD the free path passes through a structure 93 meV per formula unit below both polar states. The barrier that is given counts from the start, and the climb out of that structure is larger.", "The structure found as the free path's top lies no higher than an end of its path in HSE06 (-2.1 meV per formula unit), so it's no top there, and isn't given as a barrier."]}, "run_times": ["tighter r²SCAN+rVV10 relaxations of the phases in our DFT code, 5 runs (95 atoms): 36 to 85 s each on 8 vCPUs (AMD EPYC, Intel Xeon).", "one route's r²SCAN+rVV10 relaxations and elastic bands in our DFT code, with starts and steps from PET-MAD, 3 runs (95 atoms): 553 to 2,564 s each on 8 vCPUs (AMD EPYC, Intel Xeon).", "a search for paths with PET-MAD, and its r²SCAN+rVV10 saddles in our DFT code, 2 runs (95 atoms): 1,549 to 1,614 s each on 16 vCPUs (AMD EPYC, Intel Xeon).", "r²SCAN+rVV10 single points in our DFT code, with a search for lower electronic states and Bader charges (95 atoms): 3,092 s on 8 vCPUs (Intel Xeon).", "the phases, bands and saddle relaxed again in r²SCAN, in our DFT code, with steps from PET-MAD (95 atoms): 2,833 s on 8 vCPUs (AMD EPYC).", "tighter r²SCAN relaxations of the phases in our DFT code (95 atoms): 314 s on 8 vCPUs (Intel Xeon).", "r²SCAN single points in our DFT code, with a search for lower electronic states (95 atoms): 520 s on 8 vCPUs (Intel Xeon).", "the phases, bands and saddle relaxed again in PBEsol, in our DFT code, with steps from PET-MAD (95 atoms): 1,627 s on 8 vCPUs (Intel Xeon).", "tighter PBEsol relaxations of the phases in our DFT code (95 atoms): 138 s on 8 vCPUs (AMD EPYC).", "PBEsol single points in our DFT code, with a search for lower electronic states (95 atoms): 631 s on 8 vCPUs (Intel Xeon).", "the phases, bands and saddle relaxed again in LDA, in our DFT code, with steps from PET-MAD (95 atoms): 4,436 s on 8 vCPUs (AMD EPYC).", "tighter LDA relaxations of the phases in our DFT code (95 atoms): 253 s on 8 vCPUs (AMD EPYC).", "LDA single points in our DFT code, with a search for lower electronic states (95 atoms): 222 s on 8 vCPUs (Intel Xeon).", "HSE06 single points in our DFT code, with a search for lower electronic states (95 atoms): 2,005 s on 16 vCPUs (Intel Xeon).", "r²SCAN+rVV10 single points in our DFT code, with a search for lower electronic states and Berry phases (95 atoms): 3,254 s on 8 vCPUs (Intel Xeon).", "r²SCAN single points in our DFT code, with a search for lower electronic states and Berry phases (95 atoms): 2,926 s on 8 vCPUs (Intel Xeon).", "PBEsol single points in our DFT code, with a search for lower electronic states and Berry phases (95 atoms): 1,642 s on 8 vCPUs (Intel Xeon).", "LDA single points in our DFT code, with a search for lower electronic states and Berry phases (95 atoms): 1,270 s on 8 vCPUs (Intel Xeon).", "HSE06 single points in our DFT code, with a search for lower electronic states (95 atoms): 27 s on one H100."]}